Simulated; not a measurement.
{"formula": "Cu2AlBSe4", "space_group": "I-4", "property": "point defect", "of": {"defect": "B vacancy"}, "method": {"name": "HSE06 supercell at one k-point, with the atoms held where r²SCAN left them after a search in PBEsol, and corrected for its size", "program": "VASP 6.6.1, with our DFT code for the band gap and the permittivities, and pydefect 0.10.1 for the correction"}, "notes": ["At a charge of −1 or above, the vacancy's holes can bond the anions around it in many ways. So further starting structures brought those anions together, or moved one towards the empty site. The most promising new structures, if any, were also relaxed in r²SCAN, and count where it finds them clearly lower. A still lower one isn't ruled out.", "Each charge's spin was chosen at a k-point that splits degenerate levels, and in PBEsol unless another came close there, so a higher one may be the true one.", "The remaining notes are on the crystal's structure and ground state.", "r²SCAN puts Cu's and Ag's filled d levels too high, so such a compound's gap is typically 0.6 to 1.1 eV too narrow, and can close."], "caution": "Some of these results are doubtful; see the notes after them.", "structure": {"cell": {"a": 5.424, "c": 10.442}, "sites": [["Cu", "2a", 0, 0, 0], ["Cu", "2c", 0, 0.5, 0.25], ["Al", "2b", 0, 0, 0.5], ["B", "2d", 0, 0.5, 0.75], ["Se", "8g", 0.222, 0.2754, 0.8645]], "relaxed_in": "r²SCAN", "starting_structure": "a calculated one from the Open Quantum Materials Database"}, "values": {"host_band_gap_eV": 2.64, "stable_charges": [0, -1, -2, -3], "transition_levels": [{"charges": "0/-1", "above_valence_band_eV": null, "below_conduction_band_eV": null}, {"charges": "-1/-2", "above_valence_band_eV": 0.99, "below_conduction_band_eV": 1.65}, {"charges": "-2/-3", "above_valence_band_eV": 1.42, "below_conduction_band_eV": 1.21}]}, "ground_state": {"method": "r²SCAN", "program": "our DFT code", "energy_above_hull_meV_per_atom": 35, "magnetic_order": "none"}, "notes_on_the_results": {"notes": ["Charges from +1 to −3 were calculated, in a supercell of 48 atoms whose images lie 10.0 Å apart. There, at one mean-value k-point, away from Γ, VASP relaxed 23 defect structures with PBEsol, and then, with r²SCAN, the best at each charge that the defect held. A relaxation stops, often at its first step in the second functional, once it is predicted to gain under 4 meV more in the first or 8 meV in the second, and that gain is counted. One that runs out of steps may have up to 50 meV left. The size correction (after Kumagai and Oba) uses a static permittivity of 9.5.", "VASP then ran HSE06 on five of the defect's structures and on the perfect cell, with the atoms held. Those are the states that were stable in r²SCAN or might become so, and the hybrid hasn't tested any other charge. The valence-band top is the perfect cell's highest level, moved by r²SCAN's step from its k-point to the true top, and the gap of 2.6 eV is HSE06's by our DFT code.", "A carrier is widely spread in the hybrid. In so small a cell its exchange with itself and the size correction then make its level too deep, so that isn't settled. In our tests such acceptors came out 0.15 to 0.35 eV deeper than measured.", "As the Fermi level rises through the gap, the defect's charge goes from 0 to −1, then −2, then −3. (0/−1) isn't settled, and came out 0.38 eV above the valence-band top and 2.25 eV below the conduction-band bottom. (−1/−2) lies 0.99 eV above the valence-band top and 1.65 eV below the conduction-band bottom. (−2/−3) lies 1.42 eV above the valence-band top and 1.21 eV below the conduction-band bottom. No positive state was found to be stable in the gap (though the crossing (+1/0) lies only 0.04 eV inside the valence band).", "Counting from the valence-band top, the study from r²SCAN's energies, in the same gap, has (0/−1) at 0.13 eV; (−1/−2) at 1.26 eV; (−2/−3) at 1.69 eV. Not all of that study's levels are settled.", "At a charge of −3, its 4 nearest Se (at first 2.09 Å away) move about 0.05 Å outwards. At a charge of −2, with one unpaired electron and 41% of the atoms' spin on two Se and one Cu, its 4 nearest Se (at first 2.09 Å away) move about 0.1 Å outwards. At a charge of −1, with two unpaired electrons and 40% of the atoms' spin on three Se and one Cu, its 4 nearest Se (at first 2.09 Å away) move about 0.1 Å outwards. At a charge of 0, with one unpaired electron and 54% of the atoms' spin on two Se and two Cu, its 4 nearest Se (at first 2.09 Å away) move about 0.1 Å outwards.", "At a charge of 0 a carrier has a wide orbital, which in so small a cell gains up to 0.14 eV too much by exchange with itself, so it may be bound that much less.", "HSE06 often makes so wide a gap too narrow, by a few tenths of an eV or, in the widest, by over 2 eV, so levels may lie further from one edge or both than is given, and one just inside the true gap may be missed."], "on_the_method": {"known_error": "This sort of defect wasn't checked systematically, but donors' levels deeper than 0.1 eV were 0.3 eV from measured ones on average, and anion vacancies' 0.5 eV."}}, "run_times": {"this_property": ["Our DFT code, r²SCAN single point (8 atoms, 75 k-points): 7 s on 4 vCPUs (AMD EPYC).", "Our DFT code, HSE06 single point with band energies (8 atoms, 75 k-points, bands at 3 k-points): 53 s on 16 vCPUs (AMD EPYC).", "Our DFT code, r²SCAN single point with band energies (8 atoms, 128 k-points, bands at 4 k-points): 8 s on 4 vCPUs (AMD EPYC).", "Our DFT code, r²SCAN DFPT Γ-point phonons, permittivity and Born charges with their ground state (8 atoms, 5×5×5 k-mesh, further k-points of its own for the field's response): 35 s on 16 vCPUs (AMD EPYC).", "pydefect, finite-size charge corrections, 31 runs: 2 to 3 s each on 4 vCPUs (AMD EPYC), summing to 65 s.", "Its runs, timed or not, include those on the perfect crystal, and the semilocal search for the defect's structures."]}}